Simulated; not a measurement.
{"formula": "Cs2Ac2PuO6", "space_group": "C2/m", "property": "band gap", "method": {"name": "HSE06, without phonons or spin–orbit coupling", "program": "dft", "known_error": "We have no test on such magnets, and in our tests on four magnetic dioxides of actinides HSE06 missed the measured gap by 0.3 eV on average."}, "notes": ["HSE06's band edges were sought on its k-mesh, at points where the ground state's bands lie at or near their edges, and where its own levels pointed to a narrower gap. So a place that symmetry doesn't fix is usually taken from those bands, and is only rough.", "Spin–orbit coupling, which is left out, splits a partly filled f shell, and may change this gap markedly.", "Coordinates of k are in the reciprocal axes of the conventional cell.", "The remaining notes are on the crystal's structure and ground state.", "A partly filled 5f shell has several states in r²SCAN, and a calculation can end in one that is up to 0.1 eV per atom above the lowest, with another gap and another ranking of the magnetic orders.", "r²SCAN puts the filled 5f levels of plutonium too high and the empty ones too low, so the real gap may be much wider than r²SCAN's, as it was by 1.5 to 2 eV in our tests of three dioxides.", "r²SCAN can choose the wrong magnetic order, or give one to a crystal that really has none."], "caution": "The crystal's structure or ground state is in some doubt; see the notes after the results.", "values": {"band_gap_eV": 3.21, "gap_type": "direct", "valence_top_at": "near k = (0.03, 1, −0.08)", "conduction_bottom_at": "near k = (0.03, 1, −0.08)", "least_direct_gap_eV": 3.21, "band_gap_with_spin_orbit_eV": null}, "structure": {"cell": {"a": 6.557, "b": 11.245, "c": 7.274, "beta": 105.8}, "sites": [["Cs", "4g", 0, 0.1652, 0], ["Ac", "4h", 0, 0.3345, 0.5], ["Pu", "2c", 0, 0, 0.5], ["O", "4i", 0.2413, 0, 0.3378], ["O", "8j", 0.1981, 0.1574, 0.6574]], "relaxed_in": "r²SCAN", "starting_structure": "a calculated one from the Alexandria database"}, "ground_state": {"method": "r²SCAN", "program": "dft", "energy_above_hull_meV_per_atom": 50, "band_gap_eV": 1.35, "band_gap_with_spin_orbit_eV": 1.11, "magnetic_order": "ferromagnetic", "kind_of_order_is_decided_in_this_method": false}, "notes_on_the_results": {"notes": ["Both edges belong to the majority spin.", "The valence bands are as high at the zone-boundary point k = (0, 1, 0.5), to within 0.01 eV.", "HSE06 with spin–orbit coupling isn't set up here for magnets. The change that the coupling makes in r²SCAN would leave a gap of 2.97 eV, but what it does to this partly filled shell there needn't hold in HSE06.", "The remaining notes are on the crystal's structure and ground state.", "The ground state's moments on plutonium are the spins alone, without the orbital moments that spin–orbit coupling brings. The real moments on plutonium, and their order, may be quite different, or they may vanish.", "The magnetic order is undecided, since the lowest states are too close to rank with confidence."]}, "run_times": {"this_property": ["HSE06 single point with band energies, 2 runs (11 atoms, 30 k-points, bands at 7 k-points, spin-polarised): 9.8 to 36 min each on 16 vCPUs (Intel Xeon).", "PBEsol+U single point, 2 runs (11 atoms, 12 k-points, spin-polarised): 19 to 26 s each on 4 vCPUs (Intel Xeon).", "PBEsol+U search for the lowest filling of the orbitals (11 atoms, 12 k-points, spin-polarised, light settings): 61 s on 4 vCPUs (Intel Xeon).", "Together these used 12 vCPU-hours."]}}